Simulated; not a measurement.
{"material": "amorphous SiO₂/largely crystalline HfO₂ with an oxide layer of 75% Ag and 25% C", "family": "dipole layers between amorphous silica and largely crystalline hafnia", "design": {"dopant": "C", "codopant": "Ag", "share": 75}, "added_cations_1e14_per_cm2": {"Ag": 5.44, "C": 1.81}, "method": "Learned potentials made this structure. NEP89 quenched the two films, and PET-MAD relaxed them, and then, with every mass set to 25 u, melted the middle of the stack at 5000 K, held it at 3200 K for 4.5 ps, cooled it to 1400 K in 9 ps and then to 100 K, and relaxed it. r²SCAN at 500 eV (PAW, Γ point, dipole correction) then relaxed it for up to 12 steps, towards 0.12 eV/Å. Atoms tagged 0 stayed where the potentials put them, and those tagged 2 moved as one body. The undoped stacks' and crystalline oxides' values were calculated beforehand in the DFT code, with the same PAW files. A threshold shift is the vacuum step of a blank, which is the same stack with a layer of HfO₂, less this stack's. In trials with C alone, no chain of bonds joined the silica to the hafnia in 12 of 16 cells. The shift of such a cell is that of two separate faces with the oxide between them, and not of a bonded gate stack. About half of the carbon was free CO₂.", "check_against_measurements": "This method missed its check: for six elements, differences between mean shifts were 0.32 V off, where 0.25 was allowed and predicting no change gives 0.44. That supports a large change's direction, and not its size. The other quantities are unchecked. No measured shift was compared for Ag. No measured shift was compared for C.", "limits": "There is no silicon channel, gate metal or fixed charge, and the layer was put at the interface by hand. The potentials have no explicit long-range electrostatics. PET-MAD's energies favour large dipoles more than r²SCAN's do, so it probably exaggerates differences between layers. The slab's free faces can set its gap. The melt's height is fixed by an assumed volume for each oxide, which the added thickness mostly repeats.", "note": "This is one small glass. Its step scatters from glass to glass by 0.6 to 1.2 V, depending on the layer, so only the mean of many is a prediction. A state's shares are as the DFT code divides it among the atoms, and another division would give other shares.", "zero_of_the_shifts": "The blank only adds HfO₂ to HfO₂, which should shift nothing, yet its vacuum step lies 0.26 ± 0.05 V from that of the stack with no layer, for an unknown cause. So the zero of these shifts is unsure by about that much, and those from the blank were mostly more negative than the measured ones.", "threshold_shift_of_all_cells_V": {"mean": -0.906, "standard_error": 0.093, "cells": 125, "mean_from_the_stack_with_no_layer": -0.631}, "r2SCAN": {"vacuum_step_hafnia_less_silica_eV": -1.353, "slab_gap_eV": 2.1, "highest_filled_state_shares": {"Si": 0.01, "O": 0.34, "Hf": 0.02, "C": 0.02, "Ag": 0.61}, "lowest_empty_state_shares": {"Si": 0.02, "O": 0.33, "Hf": 0.02, "C": 0.01, "Ag": 0.62}, "threshold_shift_V": -0.952, "largest_force_left_eV_per_angstrom": 0.464, "dopants": {"Ag": {"effective_coordination_number": 3.14, "oxygen_bond_angstrom": 2.279, "share_of_its_oxygens_on_Si": 0.39, "share_of_its_oxygens_on_Hf": 0.67}, "C": {"effective_coordination_number": 2.93, "oxygen_bond_angstrom": 1.283, "share_of_its_oxygens_on_Si": 0.33, "share_of_its_oxygens_on_Hf": 0.33}}, "Si_O_Si_bridges": 42, "oxygens_on_one_Si": 12, "O_O_bonds": 0}, "structure_from_the_learned_potentials": {"cell_angstrom": [10.5, 10.5, 29.0], "elements": "Si O Si Si Si O O Si O O Si O O O O O Si O Si O O O O Si O Si Si O O O O Si O O O Si Si Si O O O Si Si Si Si O Si O O O O O O Si O O Si O O O O O O O O O Si O O Si O O Hf Hf O O O O Hf O Hf O O O O O O O Hf O O O O Hf Hf O O O Hf Hf O O Hf Hf O O O Hf O O O O O O O Hf Hf O Hf O O O O O O O O Hf O Hf O Hf Hf O O Hf O Hf O Hf O Hf Hf O C O O O Ag C O Ag Ag O Ag Ag Ag O O", "tags": "000101000001100001110101011000110100001110110110101011000011010011101011212221211122111211212222122122212211221122212211112211121211211221221111111111111111111", "positions_angstrom": [[4.517, 4.554, 6.215], [3.075, 4.313, 6.908], [4.161, 9.939, 6.232], [8.825, 8.197, 12.761], [8.043, 7.101, 6.297], [4.127, 0.695, 10.301], [4.951, 3.144, 5.558], [3.866, 0.668, 8.713], [1.1, 3.578, 8.575], [8.564, 9.489, 8.663], [5.426, 1.963, 6.575], [9.916, 0.063, 10.619], [10.126, 1.737, 12.634], [9.339, 2.092, 8.303], [1.422, 2.11, 6.467], [8.844, 5.83, 5.701], [1.598, 0.598, 7.048], [7.307, 8.694, 13.065], [5.064, 1.281, 11.487], [7.227, 9.923, 10.749], [9.036, 8.365, 6.359], [4.242, 5.712, 11.888], [6.899, 2.22, 7.141], [7.782, 5.61, 13.555], [2.257, 0.732, 8.526], [5.603, 6.356, 11.266], [8.714, 9.549, 10.25], [7.51, 6.721, 7.795], [4.508, 1.939, 7.929], [8.569, 0.456, 6.406], [1.12, 7.412, 13.182], [0.919, 8.95, 13.528], [5.689, 4.797, 7.321], [3.068, 0.101, 16.64], [2.621, 10.382, 6.012], [6.006, 6.187, 8.094], [9.541, 4.578, 6.416], [8.461, 1.982, 6.922], [5.798, 6.007, 9.697], [6.845, 5.823, 12.206], [9.073, 8.213, 11.146], [9.264, 9.726, 7.196], [3.987, 5.509, 13.494], [1.629, 9.923, 16.392], [1.624, 3.633, 7.022], [5.178, 2.065, 14.605], [0.488, 0.644, 11.662], [5.227, 0.574, 5.76], [5.481, 7.977, 11.351], [0.638, 4.596, 6.157], [1.314, 1.912, 11.025], [5.017, 7.252, 7.373], [1.391, 10.04, 12.4], [6.303, 9.241, 11.892], [9.304, 4.631, 8.05], [4.519, 5.859, 5.224], [5.155, 7.275, 5.746], [0.322, 10.137, 7.241], [9.086, 6.663, 13.28], [4.788, 4.061, 13.851], [6.736, 7.377, 5.363], [10.423, 8.095, 20.084], [4.384, 8.617, 5.325], [4.37, 9.854, 7.871], [9.788, 9.208, 13.579], [9.741, 3.511, 10.516], [0.253, 2.996, 11.688], [8.979, 3.137, 5.9], [1.634, 9.255, 14.923], [10.008, 3.449, 8.935], [2.514, 5.273, 14.037], [0.741, 4.246, 12.478], [3.663, 3.004, 22.256], [3.73, 9.217, 18.243], [8.906, 1.593, 21.771], [3.665, 1.632, 23.731], [1.916, 4.122, 21.954], [0.212, 0.055, 16.764], [0.164, 3.007, 22.252], [7.175, 2.533, 20.052], [5.123, 1.508, 19.583], [7.126, 5.33, 19.86], [5.412, 1.593, 21.77], [3.661, 6.891, 23.701], [3.658, 2.843, 20.142], [1.372, 2.932, 17.907], [0.366, 0.499, 19.638], [1.918, 9.378, 21.942], [5.602, 6.712, 19.727], [7.18, 6.087, 14.932], [7.164, 4.452, 23.775], [8.862, 2.826, 17.99], [3.66, 4.449, 23.776], [0.167, 8.262, 22.222], [5.412, 5.6, 23.34], [8.912, 4.119, 21.96], [3.283, 0.473, 19.323], [3.669, 9.688, 23.76], [8.916, 0.337, 23.348], [0.585, 5.6, 13.874], [5.411, 4.12, 21.964], [0.166, 4.452, 23.769], [7.166, 8.258, 22.227], [10.368, 9.394, 18.548], [0.163, 6.892, 23.694], [5.409, 6.847, 21.748], [5.575, 10.172, 18.599], [8.979, 6.607, 19.47], [5.421, 9.376, 21.945], [1.916, 6.851, 21.744], [3.474, 4.593, 16.866], [5.616, 2.573, 18.027], [7.161, 1.634, 23.732], [0.168, 9.689, 23.76], [0.166, 1.633, 23.721], [10.384, 4.302, 17.598], [3.668, 8.259, 22.224], [7.161, 6.892, 23.703], [7.134, 3.936, 18.378], [3.955, 8.023, 19.888], [8.581, 4.21, 13.598], [6.265, 7.272, 17.938], [8.908, 6.848, 21.745], [7.17, 9.688, 23.766], [8.51, 10.478, 18.716], [4.651, 6.699, 14.312], [1.678, 8.783, 17.678], [1.915, 5.6, 23.333], [0.098, 2.946, 20.19], [7.161, 3.005, 22.257], [0.188, 5.581, 19.059], [9.093, 1.662, 19.669], [8.913, 5.599, 23.335], [0.305, 5.152, 15.808], [7.198, 8.062, 20.069], [5.419, 0.337, 23.349], [1.919, 1.595, 21.769], [5.775, 7.13, 15.923], [8.916, 9.377, 21.943], [1.919, 0.338, 23.346], [8.979, 7.999, 17.95], [1.858, 1.953, 19.577], [7.204, 9.069, 18.044], [6.705, 8.946, 16.074], [4.465, 4.926, 17.525], [4.047, 7.861, 16.8], [8.545, 5.292, 17.79], [6.276, 2.086, 10.919], [2.276, 5.83, 19.689], [4.735, 2.773, 13.685], [5.373, 10.446, 12.438], [7.505, 3.059, 12.176], [8.626, 1.932, 14.443], [4.208, 2.296, 12.575], [2.167, 6.584, 16.402], [3.501, 2.268, 16.777], [5.922, 0.126, 15.085], [5.668, 4.998, 17.003], [4.371, 5.283, 18.787]]}, "structure_after_r2SCAN": {"cell_angstrom": [10.5, 10.5, 29.0], "elements": "Si O Si Si Si O O Si O O Si O O O O O Si O Si O O O O Si O Si Si O O O O Si O O O Si Si Si O O O Si Si Si Si O Si O O O O O O Si O O Si O O O O O O O O O Si O O Si O O Hf Hf O O O O Hf O Hf O O O O O O O Hf O O O O Hf Hf O O O Hf Hf O O Hf Hf O O O Hf O O O O O O O Hf Hf O Hf O O O O O O O O Hf O Hf O Hf Hf O O Hf O Hf O Hf O Hf Hf O C O O O Ag C O Ag Ag O Ag Ag Ag O O", "tags": "000101000001100001110101011000110100001110110110101011000011010011101011212221211122111211212222122122212211221122212211112211121211211221221111111111111111111", "positions_angstrom": [[4.517, 4.554, 6.215], [3.075, 4.313, 6.908], [4.161, 9.939, 6.232], [8.874, 8.252, 12.714], [8.043, 7.101, 6.297], [4.197, 0.758, 10.282], [4.951, 3.144, 5.558], [3.866, 0.668, 8.713], [1.1, 3.578, 8.575], [8.564, 9.489, 8.663], [5.426, 1.963, 6.575], [10.149, 0.046, 10.428], [10.024, 1.628, 12.518], [9.339, 2.092, 8.303], [1.422, 2.11, 6.467], [8.844, 5.83, 5.701], [1.598, 0.598, 7.048], [7.379, 8.8, 13.03], [5.098, 1.396, 11.475], [7.444, 10.161, 10.818], [9.036, 8.365, 6.359], [4.2, 6.084, 11.779], [6.899, 2.22, 7.141], [7.697, 5.792, 13.606], [2.257, 0.732, 8.526], [5.645, 6.552, 11.21], [8.844, 9.625, 10.222], [7.51, 6.721, 7.795], [4.508, 1.939, 7.929], [8.569, 0.456, 6.406], [1.214, 7.521, 13.11], [0.99, 9.056, 13.435], [5.689, 4.797, 7.321], [2.896, 0.65, 16.372], [2.621, 10.382, 6.012], [6.006, 6.187, 8.094], [9.541, 4.578, 6.416], [8.461, 1.982, 6.922], [5.817, 6.049, 9.688], [6.812, 5.993, 12.215], [9.131, 8.268, 11.104], [9.264, 9.726, 7.196], [3.936, 5.729, 13.352], [1.501, 10.398, 16.161], [1.624, 3.633, 7.022], [4.893, 2.408, 14.624], [0.574, 0.699, 11.565], [5.227, 0.574, 5.76], [5.666, 8.182, 11.176], [0.638, 4.596, 6.157], [1.33, 2.077, 11.098], [5.017, 7.252, 7.373], [1.506, 10.137, 12.327], [6.44, 9.417, 11.846], [9.304, 4.631, 8.05], [4.519, 5.859, 5.224], [5.155, 7.275, 5.746], [0.322, 10.137, 7.241], [9.107, 6.709, 13.232], [4.816, 4.297, 13.532], [6.736, 7.377, 5.363], [10.282, 8.711, 19.892], [4.384, 8.617, 5.325], [4.37, 9.854, 7.871], [9.859, 9.276, 13.49], [9.714, 3.543, 10.507], [0.112, 3.009, 11.746], [8.979, 3.137, 5.9], [1.603, 9.424, 14.864], [10.008, 3.449, 8.935], [2.48, 5.256, 13.778], [0.331, 4.179, 12.75], [3.52, 3.63, 22.052], [3.635, 9.837, 18.008], [8.763, 2.219, 21.567], [3.522, 2.258, 23.527], [1.772, 4.748, 21.75], [0.025, 0.514, 16.356], [0.021, 3.633, 22.048], [7.035, 3.129, 19.857], [4.995, 2.106, 19.379], [6.97, 5.912, 19.678], [5.268, 2.219, 21.566], [3.517, 7.517, 23.498], [3.529, 3.433, 19.941], [1.267, 3.448, 17.706], [0.234, 1.09, 19.394], [1.775, 10.004, 21.738], [5.462, 7.292, 19.534], [7.131, 6.578, 14.855], [7.02, 5.078, 23.571], [8.725, 3.375, 17.808], [3.516, 5.075, 23.573], [0.023, 8.888, 22.019], [5.268, 6.226, 23.136], [8.768, 4.745, 21.756], [3.155, 1.077, 19.076], [3.526, 10.314, 23.557], [8.773, 0.963, 23.144], [0.593, 5.763, 13.861], [5.268, 4.746, 21.76], [0.022, 5.078, 23.565], [7.023, 8.884, 22.023], [10.22, 9.958, 18.358], [0.019, 7.518, 23.49], [5.266, 7.473, 21.544], [5.465, 10.765, 18.379], [8.82, 7.185, 19.294], [5.277, 10.002, 21.741], [1.772, 7.477, 21.54], [3.364, 5.165, 16.674], [5.478, 3.146, 17.834], [7.017, 2.26, 23.528], [0.024, 10.315, 23.557], [0.022, 2.259, 23.518], [10.274, 4.825, 17.578], [3.524, 8.885, 22.02], [7.017, 7.518, 23.499], [7.001, 4.503, 18.188], [3.805, 8.624, 19.656], [8.254, 4.335, 13.927], [6.156, 7.817, 17.751], [8.764, 7.474, 21.541], [7.027, 10.314, 23.562], [8.389, 11.057, 18.479], [4.49, 6.903, 14.273], [1.54, 9.412, 17.55], [1.772, 6.226, 23.129], [-0.058, 3.546, 19.954], [7.017, 3.631, 22.054], [0.05, 6.164, 18.997], [8.951, 2.225, 19.474], [8.77, 6.225, 23.131], [0.327, 5.66, 15.81], [7.05, 8.665, 19.864], [5.275, 0.963, 23.145], [1.776, 2.221, 21.565], [5.665, 7.602, 15.757], [8.772, 10.003, 21.739], [1.775, 0.964, 23.142], [8.853, 8.56, 17.767], [1.744, 2.53, 19.392], [7.079, 9.626, 17.836], [6.664, 9.418, 15.868], [4.353, 5.483, 17.342], [3.949, 8.464, 16.588], [8.449, 5.86, 17.663], [6.356, 2.212, 11.037], [2.121, 6.776, 19.34], [4.635, 3.012, 13.564], [5.442, 10.558, 12.412], [7.454, 3.011, 12.568], [9.076, 1.438, 14.666], [4.169, 2.4, 12.493], [2.064, 7.146, 16.35], [3.253, 2.878, 16.443], [5.953, 0.622, 14.944], [5.566, 5.526, 16.827], [4.254, 5.872, 18.59]]}, "run_times": ["melt and quench of 2 cells with the learned potential PET-MAD, 64 runs (159 atoms): 2,135 to 7,452 s each on 4 vCPUs (AMD EPYC, Intel Xeon).", "r²SCAN relaxation, 126 runs (159 atoms): 114 to 886 s each on 16 vCPUs (AMD EPYC, Intel Xeon).", "HSE06 single point, 4 runs (159 atoms): 567 to 666 s each on 16 vCPUs (AMD EPYC, Intel Xeon)."]}